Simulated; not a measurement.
{"formula": "Ca2La3Sb3", "space_group": "P6_3/mcm", "property": "electric field gradients and quadrupole couplings", "method": {"name": "r²SCAN+rVV10", "program": "dft", "known_error": "In our tests on 74 crystals, none a known magnet or with a U, 83 quadrupole couplings lay typically 10% from the measured ones, but small ones can be far off, and in four salts with nearly degenerate d orbitals Fe's Mössbauer splittings were mostly 1.6 to 3 times too large."}, "notes": ["The gradients are for atoms at rest. Vzz is the tensor's principal value of largest size. A coupling is the size of eQVzz/h, for the isotope's tabulated quadrupole moment Q (Stone, IAEA, INDC(NDS)-0833, 2021).", "Spin–orbit coupling is left out, which can move the gradients at and beside Sb. In our tests it moved some heavy elements' by next to nothing, and Bi's in Bi₂Se₃ by over half.", "The gradients are those of the magnetic state, whose order, uneven filling of the orbitals or slight distortion can give a site a gradient or an asymmetry that the structure's symmetry forbids. Where it makes a site's atoms differ, the largest is given. An NQR line leaves out the hyperfine field of that order, which would split it.", "The remaining notes are on the crystal's structure and ground state.", "r²SCAN+rVV10 can give a metal moments that are too large, or that the real one lacks, and can choose the wrong order."], "caution": "Some of these results are doubtful; see the notes after them.", "structure": {"cell": {"a": 9.337, "c": 6.698}, "sites": [["Ca", "4d", "1/3", "2/3", 0], ["La", "6g", 0.2498, 0, 0.25], ["Sb", "6g", 0.6083, 0, 0.25]], "relaxed_in": "r²SCAN+rVV10", "starting_structure": "a calculated one from the Alexandria database"}, "values": {"sites": {"Ca": {"Vzz_1e21_V_per_m2": 1.56, "asymmetry": 0.0, "isotope": "43Ca", "quadrupole_coupling_size_MHz": 1.54, "highest_NQR_line_MHz": 0.329}, "La": {"Vzz_1e21_V_per_m2": -6.53, "asymmetry": 0.38, "isotope": "139La", "quadrupole_coupling_size_MHz": 32.6, "highest_NQR_line_MHz": 6.87}, "Sb": {"Vzz_1e21_V_per_m2": -8.99, "asymmetry": 0.64, "Vzz_axis": "at right angles to c (towards a neighbouring La)", "isotope": "121Sb", "quadrupole_coupling_size_MHz": 118, "highest_NQR_line_MHz": 33.1}}}, "ground_state": {"method": "r²SCAN+rVV10", "program": "dft", "energy_above_hull_meV_per_atom": 58, "magnetic_order": "ferromagnetic"}, "notes_on_the_results": {"notes": ["By Löwdin's projections, Sb's p orbital along the axis of Vzz holds 1.31 electrons, and the two across it 1.30 each on average. These counts move charge from anions to cations, so they compare only between sites with like neighbours, and to about 0.03 electron. In our tests an imbalance of under 0.2 electron followed the gradient poorly.", "At Ca and La, a coarser mesh of k-points may change the gradient by up to a quarter, or by 0.04 × 10²¹ V/m² where it is small."]}, "run_times": {"this_property": ["r²SCAN+rVV10 single point with electric field gradients, 2 runs (16 atoms, spin-polarised): 78 s (490 k-points) and 87 s (216 k-points) on 16 vCPUs.", "r²SCAN+rVV10 single point (16 atoms, 288 k-points, spin-polarised): 69 s on 16 vCPUs (AMD EPYC).", "Together these used 62 vCPU-minutes."]}}